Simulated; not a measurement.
{"formula": "VFe2Pt6", "space_group": "Fmmm", "property": "relaxed structure and formation energy", "method": {"name": "r²SCAN", "program": "our DFT code", "known_error": "On magnetic metals in our tests, it missed measured formation enthalpies by 0.08 eV per atom and volumes by 2% on average. Its competing phases and elements may have used one too. Put on one zero, their energies agreed within 0.13 meV per atom in nine of ten, but about one magnetic run in fifty ended in another state."}, "notes": ["A learned potential took the relaxation's first steps, and DFT finished it. No distortion of lower symmetry was looked for, except any that an order of spins or orbitals brings, so the crystal may be unstable against one.", "The values with spin–orbit coupling rest on a further run, with no atom moved and the spins started along c. All the others leave it out. In our tests on six compounds, our DFT code and VASP differed by 0.01 eV per atom on average in the coupling's effect on the formation energy.", "The hull is built from a list of measured and predicted phases of these elements, in the same method. Most of those were relaxed by a learned potential and then loosely by DFT, which in a few left the potential's cell as it was.", "In our tests the cohesive energies of 22 transition metals missed by 0.4 eV per atom on average, and a compound carries its elements' errors in proportion.", "The states at the Fermi level are averaged over about 0.1 eV.", "A label such as Pt1 counts that element's sites, in the structure's order.", "The formation energy is relative to bcc V, ferromagnetic bcc Fe and fcc Pt.", "Our list of phases has no other structure of this formula, so none was compared.", "r²SCAN puts the magnetic metals Cr, Fe and Co too low in energy beside many of their compounds, so one that has been made can seem unstable, most of all where that element is among its competing phases. In our tests, the formation energies of CoSb, Co₂P, Zr₂Co, HfCo₂, FeGe, FeSi and Cr₃Si lay about 0.1 to 0.2 eV per atom above measured ones, but those of Pt's alloys with Cr or Fe (CrPt₃, FePt, FePt₃ and Fe₃Pt) lay about as far below.", "r²SCAN can give a metal moments that are too large, or that the real one lacks, and can choose the wrong order."], "structure": {"cell": {"a": 3.88, "b": 11.49, "c": 11.658}, "sites": [["V", "4a", 0, 0, 0], ["Fe", "8i", 0, 0, 0.3355], ["Pt", "8h", 0, 0.3431, 0], ["Pt", "16m", 0, 0.1566, 0.1667]], "relaxed_in": "r²SCAN", "before_relaxation": {"source": "a guess, made by putting other elements into another crystal's structure, and relaxing or resizing it with learned potentials", "space_group": "Fmmm", "cell": {"a": 3.878, "b": 11.571, "c": 11.648}, "sites": [["V", "4a", 0, 0, 0], ["Fe", "8i", 0, 0, 0.3344], ["Pt", "8h", 0, 0.3434, 0], ["Pt", "16m", 0, 0.1567, 0.1667]]}}, "values": {"formation_energy_eV_per_atom": -0.434, "energy_above_hull_meV_per_atom": 0, "cohesive_energy_eV_per_atom": 5.78, "band_gap_eV": 0.0, "states_at_fermi_level_per_eV_per_atom": 0.57, "unenhanced_sommerfeld_coefficient_mJ_per_K2_per_mol_of_atoms": 1.35, "density_g_per_cm3": 17.04, "volume_Å3_per_atom": 14.44, "magnetic_order": "ferrimagnetic", "kind_of_order_is_decided_in_this_method": true, "net_moment_μB_per_formula_unit": 5.93, "formation_energy_with_spin_orbit_eV_per_atom": -0.414, "band_gap_with_spin_orbit_eV": 0.0, "states_at_fermi_level_with_spin_orbit_per_eV_per_atom": 0.58, "dimensions_of_bonding": 3, "is_polar": false, "nearest_neighbours_Å": {"Fe–Pt": 2.63, "V–Pt": 2.65}, "neighbours": {"V": "8 Pt at 2.65 Å and 4 Fe at 2.73 Å [cuboctahedron]", "Fe": "8 Pt (2 at 2.63, 4 at 2.65 and 2 at 2.67 Å), 2 V at 2.73 Å and 2 Fe at 2.78 Å [cuboctahedron]", "Pt1": "2 Fe at 2.63 Å, 2 V at 2.65 Å and 8 Pt (4 at 2.75 and 4 at 2.89 Å) [cuboctahedron]", "Pt2": "3 Fe (2 at 2.65 and 1 at 2.67 Å), 1 V at 2.65 Å and 8 Pt (4 at 2.75 and 4 at 2.89 Å) [cuboctahedron]"}, "shortest_distances_of_other_pairs_Å": {"V–V": 3.88}, "lowest_mixture_of_other_formulas": [{"formula": "FePt3", "space_group": "Pm-3m", "share_of_atoms": 0.485, "formation_energy_eV_per_atom": -0.297, "structure_is_from": "the Materials Project"}, {"formula": "VPt2", "space_group": "Immm", "share_of_atoms": 0.273, "formation_energy_eV_per_atom": -0.615, "structure_is_from": "the Materials Project"}, {"formula": "VFe5Pt6", "space_group": "Cmmm", "share_of_atoms": 0.242, "formation_energy_eV_per_atom": -0.417, "structure_is_from": "Alexandria"}], "energy_above_that_mixture_meV_per_atom": -21}, "notes_on_the_results": {"notes": ["The relaxed crystal is itself among the listed phases, one built by analogy with a form of VFe₂Pd₆."]}, "run_times": {"relaxation_and_ground_state": ["The learned potential PET-OMat, first guess at the structure, which DFT may not use (9 atoms): 8 s on 4 vCPUs (AMD EPYC).", "Our DFT code, r²SCAN single point (9 atoms, 81 k-points, spin-polarised): 48 s on 4 vCPUs (AMD EPYC).", "Our DFT code, r²SCAN single point, 3 runs (18 atoms, 160 k-points, spin-polarised, light settings): 45 s to 5.4 min each on 16 vCPUs (AMD EPYC), summing to 7.0 min.", "Our DFT code, r²SCAN relaxation, 3 runs (spin-polarised): from 21 s (9 atoms, 375 k-points, 6 steps) to 56 s (18 atoms, 144 k-points, 6 steps) on 16 vCPUs (AMD EPYC), summing to 1.8 min.", "Our DFT code, r²SCAN single point, 6 runs (9 atoms, light settings): from 17 s (375 k-points) to 77 s (375 k-points, spin-polarised) on 4 vCPUs, summing to 3.2 min.", "Our DFT code, r²SCAN single point, 8 runs (spin-polarised): from 11 s (18 atoms, 160 k-points, light settings) to 55 s (18 atoms, 384 k-points) on 16 vCPUs (AMD EPYC), summing to 3.1 min.", "Our DFT code, r²SCAN single point with band energies (9 atoms, 648 k-points, bands at 259 k-points, spin-polarised): 29 s on 16 vCPUs (AMD EPYC).", "Our DFT code, r²SCAN single point with density of states (9 atoms, 192 k-points, 1,536-point k-mesh for the density of states, spin-polarised): 14 s on 16 vCPUs (AMD EPYC).", "Our DFT code, r²SCAN+SOC single point with density of states (9 atoms, 192 k-points, 1,536-point k-mesh for the density of states): 3.0 min on 16 vCPUs (AMD EPYC).", "Together these used 4.4 vCPU-hours."]}}